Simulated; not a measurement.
{"what": "the O 1s and Ga 2p XPS lines at a defect", "defect": "a vacancy of O", "passivant": "H", "place": "1.1 Å into the β-Ga₂O₃ from interface 1, β-Ga₂O₃(-201) under amorphous Al₂O₃", "stack": "amorphous Al₂O₃ on β-Ga₂O₃(-201)", "series": ["XPS lines: the passivants of one O vacancy (at O145, a vacancy of O) in a stack of amorphous Al₂O₃ on β-Ga₂O₃(-201), by the passivant"], "model": "The clean cell has 270 atoms and is 10.6 × 10.6 Å in the plane. It repeats 14 Å of β-Ga₂O₃ and 11 Å of amorphous Al₂O₃, with no vacuum. The periodic stack has 14 Å of β-Ga₂O₃(-201), at its own lattice, and 11 Å of amorphous Al₂O₃, with two abrupt interfaces and no hydrogen. The glass was melted and quenched between the crystal's faces, with springs to keep the crystal whole, on the learned potential NEP89, and then annealed on the learned potential PET-MAD, while a restraint kept the layers from polarising along the normal. This one was chosen from 8 that r²SCAN relaxed, by their energies, gaps, built-in fields and odd coordinations. r²SCAN aged it by keeping whichever of 350 local disturbances lowered it, and relaxed its atoms and its period. It keeps a mean in-plane tension of 4 GPa, the interfaces' own included. It is one model of many possible local structures. The Al₂O₃ has partly ordered, following the crystal, with its O in five planes, so it is no true glass, though its band edges are taken as the glass's.", "method": "XPS binding energies by ΔSCF in VASP 6.6.1, with plane waves to 420 eV and PAW potentials, in the screened hybrid HSE06, the meta-GGA r²SCAN and the GGA PBEsol, each self-consistent. A binding energy is the total energy with one core electron taken from one atom, less the ground state's, with the atoms held. The valence electrons relax about the hole. The hole is spherical and has no spin, and the other core electrons are frozen, so there are no multiplets, spin–orbit splittings, satellites or widths. The structures were relaxed beforehand in our DFT code's HSE06. The runs have the one k-point (¼, ¼, ¼). The electron leaves the cell, and the hole's periodic images are removed by this study's own solution of Komsa and Pasquarello's model, with the layers' calculated optical permittivities. That leaves a lone hole at its nearest interface, with the thick layer on each side going on for ever, and with any layer of under 8.5 Å between them as it is. No layer has free carriers. The defect has the lowest form that a search found near its site, from starts that were built by rule or proposed by learned potentials. It's named as it was built, and its bonds show what it became. Only a few of the added and near atoms have a hole. Most near ones were picked for a bond to an added atom or for the largest change of their potential in our DFT code, so they aren't typical. Each charge has the spin that a search for lower electronic states found in our DFT code, and keeps it with the hole. Of the charges that stayed at the defect, those given are up to three that HSE06 has lowest as the Fermi level crosses the upper half of the gap of β-Ga₂O₃, with the one at its top, and the neutral one of a bare O vacancy. None under −4 was tried, and those over +4 only for some impurities and added protons. The defect's own images are removed by that model too, with static permittivities, and its cell is lined up with the clean stack at the far atoms. The PAW files are Al_GW, Ga_d, H and O. VASP's warning from BRMIX comes once, as a charged cell's run starts from neutral atoms' densities, and is harmless there. Where mixing didn't settle, a run went on by direct minimisation, and any error from FEXCP is that first try's.", "known_errors": "Against measurements, this study's HSE06 values (r²SCAN's at metals) were off on average by 0.32 eV (28.4%) in 55 shifts of atoms at interfaces or defects (with the right sign in 50 of the 51 of 0.3 eV or more), 0.33 eV (12.1%) in 16 shifts between layers (with the right sign in 16 of the 16 of 0.3 eV or more) and 0.42 eV (42% of a typical shift of 1 eV) in 38 lines counted from another element's or from a metal's Fermi level. Our marks are 25% with nine right signs in ten for each of the first two groups, and 0.5 eV for the third. By those, the first misses. Without GeO₂'s values, whose miss led us to change Ge's PAW file, the first group was 0.29 eV (26.6%) off, and the first misses. 49 more measured values have no calculated one. A measured peak's assignment to a bonding is itself often inferred, and some were measured on another shell, as Ga's and Ge's 3d. Of the shifts in the first two groups, O's 12 were 0.50 eV (32.1%) off; Ga's 6 were 0.39 eV (55%) off, too small. As a test of the frozen core, HSE06's shifts between gas molecules were set against all-electron ΔSCF in PySCF: O 1s was, on average over 15 shifts, 0.02 eV (1%) off; Ga 2p was, on average over 2 shifts, 0.08 eV (5%) too large. In r²SCAN, a cell of twice the area moved six shifts in three clean stacks by up to 0.04 eV (4% of a shift of 1 eV), and a 4 × 4 mesh of k-points by up to 0.01. A shift between two layers includes this model's interface dipole. Its error can only be judged from the band offsets, which have the functional's own error too. In our DFT code's HSE06 its barrier for holes from β-Ga₂O₃ into amorphous Al₂O₃, as a mean over its interfaces, is 0.77 eV (14% of the latter layer's calculated gap) under the median of 3 laboratories' measurements, which span 0.8 eV. Over this study's defects the size checks average 0.02, 0.03 and 0.07 eV at charges 0, ±1 and ±2 (about 9, 3 and 6% of the initial-state changes), though far-reaching forms have none. At ±3 and ±4, where few have one, the correction for the defect's images averages 0.4 eV (25%). No higher charge has one, so those are the least sure. ", "notes": ["With the defect in charge +3, the passivant has left the vacancy's neighbours, and bonds only to O99 and O84; H271 lies 4.3 Å from the site of O145, on which it was put; 4 bonds beyond the defect's own atoms have formed or broken, so the changes include a rearrangement of the stack."], "conventions": "A shift is positive where the binding energy is higher, and counts from a layer's mean line in the clean stack: O 1s and Ga 2p from that of the β-Ga₂O₃. A mean line is that of the layer's regular inner atoms, with their mean initial state and the mean screening of up to three of them. A shift's initial-state part is that of the core's Kohn–Sham level in the ground state, and its final-state part is the rest, which comes from how the hole is screened. Each binding energy is calculated as a difference from the same line in a gas, and put on an absolute scale by the measured O 1s at 539.9 eV in H₂O (as given in Huang, J. Chem. Theory Comput., 20, 7990, 2024). A shift uses no measured value. The valence edge of β-Ga₂O₃ is its bulk's, at the layer's middle in the clean stack, in each functional's own bands, and a crystal's includes spin–orbit coupling. Its distance from this cell's last filled level is our DFT code's, with r²SCAN's for PBEsol. A measurement from the Fermi level is higher by that level's height over the edge. An IAO charge is an atom's charge in our DFT code's intrinsic atomic orbitals, in HSE06, without the hole. Atoms keep their numbers in the clean stack. A depth counts from the plane that divides two layers, which an interface's own atoms can lie on either side of. Interface 1 is β-Ga₂O₃(-201) under amorphous Al₂O₃. Interface 2 is β-Ga₂O₃(-201) over amorphous Al₂O₃. Added atoms follow the last. A change is an atom's binding energy with the defect, less its own in the clean stack. Places in Å count from the defect's centre, with z across the layers. In the model of the images the defect is three Gaussian charges of either sign, at that centre and 4 Å above and below it, which add up to its own and are fitted to the far atoms' levels.", "mean_lines_of_the_clean_stack": [{"line": "Ga 2p", "layer": "β-Ga₂O₃", "inner_atoms": 30, "of_which_a_hole_counts_in_the_mean": 1, "shift_eV": "the zero", "Ga 2p binding energy from the valence edge of β-Ga₂O₃, less that of gaseous GaCl₃ from the vacuum, eV": {"HSE06": -11.45, "r²SCAN": -10.65, "PBEsol": -10.38}, "standard_deviation_of_their_initial_state_shifts_in_PBEsol_eV": 0.08, "slope_of_the_layer's_initial_state_shifts_along_z_in_PBEsol_eV_per_nm": -0.03, "part of the line that is screening by the other layers, in the continuum model, eV": 0.02}, {"line": "O 1s", "layer": "β-Ga₂O₃", "inner_atoms": 60, "of_which_a_hole_counts_in_the_mean": 3, "shift_eV": "the zero", "O 1s binding energy from the valence edge of β-Ga₂O₃, eV": {"HSE06": 527.69, "r²SCAN": 528.56, "PBEsol": 528.88}, "standard_deviation_of_their_initial_state_shifts_in_PBEsol_eV": 0.21, "slope_of_the_layer's_initial_state_shifts_along_z_in_PBEsol_eV_per_nm": -0.03, "part of the line that is screening by the other layers, in the continuum model, eV": 0.02}, {"line": "O 1s", "layer": "amorphous Al₂O₃", "inner_atoms": 42, "of_which_a_hole_counts_in_the_mean": 3, "shift_eV": {"HSE06": 0.06, "r²SCAN": 0.11, "PBEsol": 0.1}, "O 1s binding energy from the valence edge of β-Ga₂O₃, eV": {"HSE06": 527.76, "r²SCAN": 528.67, "PBEsol": 528.99}, "standard_deviation_of_their_initial_state_shifts_in_PBEsol_eV": 0.45, "slope_of_the_layer's_initial_state_shifts_along_z_in_PBEsol_eV_per_nm": -0.06, "part of the line that is screening by the other layers, in the continuum model, eV": -0.04}], "the_same_atoms_in_the_clean_stack": [{"atom": "O99", "place": "3.6 Å into the β-Ga₂O₃ from interface 1", "bonds_angstrom": {"Ga42": 1.834, "Ga41": 1.835, "Ga51": 1.952}, "bond_angles_degrees": [112, 124, 124], "iao_charge": -0.76, "O 1s shift, eV": {"HSE06": 0.19, "r²SCAN": 0.18, "PBEsol": 0.18}, "parts_of_PBEsol's_shift_eV": {"initial_state": -0.09, "final_state": 0.27}}, {"atom": "Ga56", "place": "0.6 Å into the β-Ga₂O₃ from interface 1", "bonds_angstrom": {"O137": 1.817, "O144": 1.824, "O145": 1.829, "O233": 1.842}, "iao_charge": 1.14, "Ga 2p shift, eV": {"HSE06": -0.21, "r²SCAN": -0.17, "PBEsol": -0.15}, "parts_of_PBEsol's_shift_eV": {"initial_state": -0.08, "final_state": -0.07}}, {"atom": "Ga57", "place": "0.6 Å into the β-Ga₂O₃ from interface 1", "bonds_angstrom": {"O136": 1.816, "O150": 1.834, "O145": 1.834, "O266": 1.848}, "iao_charge": 1.15, "Ga 2p shift, eV": {"HSE06": -0.17, "r²SCAN": -0.13, "PBEsol": -0.11}, "parts_of_PBEsol's_shift_eV": {"initial_state": -0.04, "final_state": -0.07}}], "with_the_defect": [{"charge": "+3", "net_spin_moment_mu_B": 0, "Fermi levels at which our DFT code's HSE06 has it lowest of the charges that stayed at the defect, in eV over the valence edge of β-Ga₂O₃ where that layer comes nearest, in a gap of 4.19 eV": [0.0, 2.1], "place": "4.6 Å into the β-Ga₂O₃ from interface 1", "new_bonds_angstrom": {"Ga56–O251": 2.08, "Ga57–O221": 2.08, "O84–H271": 1.37, "O99–H271": 1.07}, "broken_bonds_angstrom": {"Al179–O251": 2.37, "Al193–O221": 2.47}, "atoms_with_a_hole": [{"atom": "O99", "which": "bonded to the added H", "place": "3.7 Å into the β-Ga₂O₃ from interface 1", "bonds_angstrom": {"H271": 1.068, "Ga42": 1.922, "Ga41": 1.925, "Ga51": 2.092}, "iao_charge": -0.68, "O 1s shift, eV": {"HSE06": 2.76, "r²SCAN": 2.72, "PBEsol": 2.57}, "parts_of_PBEsol's_shift_eV": {"initial_state": 2.17, "final_state": 0.4}, "change_eV": {"HSE06": 2.56, "r²SCAN": 2.53, "PBEsol": 2.39}, "parts_of_PBEsol's_change_eV": {"initial_state": 2.26, "final_state": 0.13}}, {"atom": "Ga56", "which": "5.0 Å from the defect's centre", "place": "0.2 Å into the β-Ga₂O₃ from interface 1", "bonds_angstrom": {"O137": 1.768, "O233": 1.79, "O144": 1.849, "O251": 2.084}, "iao_charge": 1.16, "Ga 2p shift, eV": {"HSE06": 1.27, "r²SCAN": 1.27, "PBEsol": 1.18}, "parts_of_PBEsol's_shift_eV": {"initial_state": 1.33, "final_state": -0.15}, "change_eV": {"HSE06": 1.48, "r²SCAN": 1.44, "PBEsol": 1.33}, "parts_of_PBEsol's_change_eV": {"initial_state": 1.41, "final_state": -0.08}}, {"atom": "Ga57", "which": "5.0 Å from the defect's centre", "place": "0.1 Å into the β-Ga₂O₃ from interface 1", "bonds_angstrom": {"O136": 1.771, "O266": 1.795, "O150": 1.898, "O221": 2.083}, "iao_charge": 1.17, "Ga 2p shift, eV": {"HSE06": 1.39, "r²SCAN": 1.38, "PBEsol": 1.28}, "parts_of_PBEsol's_shift_eV": {"initial_state": 1.42, "final_state": -0.14}, "change_eV": {"HSE06": 1.56, "r²SCAN": 1.51, "PBEsol": 1.39}, "parts_of_PBEsol's_change_eV": {"initial_state": 1.47, "final_state": -0.08}}], "near_atoms_angstrom": {"H271": [0.0, 0.0, 0.0], "O99": [-0.47, 0.49, 0.82], "O84": [0.61, -0.64, -1.05], "Ga42": [-2.32, 0.13, 0.42], "Ga41": [-0.06, 2.32, 0.43], "Ga51": [0.56, -0.57, 2.31], "Ga40": [2.41, -0.28, -0.68], "Ga36": [0.18, -2.43, -0.66], "O63": [0.01, 2.13, -1.4], "Ga26": [-0.4, 0.39, -2.5], "O120": [0.08, -2.26, 1.22], "O115": [2.27, -0.16, 1.2], "O65": [-2.15, 0.02, -1.41], "O92": [-2.75, -1.55, 0.98], "O96": [1.64, 2.72, 0.96], "O85": [2.84, 1.43, -1.17], "O83": [-1.53, -2.8, -1.17], "Ga56": [0.74, 2.23, 4.36], "Ga57": [-2.16, -0.71, 4.49]}, "PBEsol's initial-state changes of the near atoms' lines, with no hole, eV": {"O99 1s": 2.26, "O84 1s": 1.53, "Ga42 2p": 1.22, "Ga41 2p": 1.21, "Ga51 2p": 1.09, "Ga40 2p": 0.92, "Ga36 2p": 0.93, "O63 1s": 0.75, "Ga26 2p": 0.85, "O120 1s": 0.97, "O115 1s": 0.94, "O65 1s": 0.77, "O92 1s": 0.83, "O96 1s": 0.8, "O85 1s": 0.72, "O83 1s": 0.73}}, {"charge": "+1", "net_spin_moment_mu_B": 0, "Fermi levels at which our DFT code's HSE06 has it lowest of the charges that stayed at the defect, in eV over the valence edge of β-Ga₂O₃ where that layer comes nearest, in a gap of 4.19 eV": [2.11, 4.19], "place": "1.0 Å into the β-Ga₂O₃ from interface 1", "new_bonds_angstrom": {"Ga56–H271": 1.74, "Ga57–H271": 1.75}, "atoms_with_a_hole": [{"atom": "O99", "which": "2.9 Å from the defect's centre", "place": "3.5 Å into the β-Ga₂O₃ from interface 1", "bonds_angstrom": {"Ga42": 1.832, "Ga41": 1.833, "Ga51": 1.945}, "bond_angles_degrees": [111, 124, 124], "iao_charge": -0.76, "O 1s shift, eV": {"HSE06": 0.58, "r²SCAN": 0.56, "PBEsol": 0.54}, "parts_of_PBEsol's_shift_eV": {"initial_state": 0.28, "final_state": 0.26}, "change_eV": {"HSE06": 0.39, "r²SCAN": 0.38, "PBEsol": 0.36}, "parts_of_PBEsol's_change_eV": {"initial_state": 0.37, "final_state": -0.01}}, {"atom": "Ga56", "which": "bonded to the added H", "place": "0.6 Å into the β-Ga₂O₃ from interface 1", "bonds_angstrom": {"H271": 1.735, "O137": 1.793, "O233": 1.814, "O144": 1.819}, "iao_charge": 1.06, "Ga 2p shift, eV": {"HSE06": 0.63, "r²SCAN": 0.63, "PBEsol": 0.58}, "parts_of_PBEsol's_shift_eV": {"initial_state": 0.96, "final_state": -0.38}, "change_eV": {"HSE06": 0.84, "r²SCAN": 0.8, "PBEsol": 0.73}, "parts_of_PBEsol's_change_eV": {"initial_state": 1.04, "final_state": -0.31}}, {"atom": "Ga57", "which": "bonded to the added H", "place": "0.5 Å into the β-Ga₂O₃ from interface 1", "bonds_angstrom": {"H271": 1.745, "O136": 1.791, "O266": 1.817, "O150": 1.829}, "iao_charge": 1.07, "Ga 2p shift, eV": {"HSE06": 0.68, "r²SCAN": 0.68, "PBEsol": 0.62}, "parts_of_PBEsol's_shift_eV": {"initial_state": 1.0, "final_state": -0.38}, "change_eV": {"HSE06": 0.85, "r²SCAN": 0.81, "PBEsol": 0.73}, "parts_of_PBEsol's_change_eV": {"initial_state": 1.04, "final_state": -0.31}}], "near_atoms_angstrom": {"H271": [0.0, 0.0, 0.0], "Ga56": [1.58, 0.58, 0.42], "Ga57": [-0.59, -1.56, 0.51], "Ga47": [-1.3, 1.37, -1.41], "O233": [1.39, 0.68, 2.22], "O136": [0.54, -2.69, -0.3], "O266": [-0.73, -1.35, 2.31], "O255": [-1.34, 1.43, 1.97], "O137": [2.71, -0.59, -0.34], "O105": [-1.73, -0.29, -2.23], "O103": [0.37, 1.75, -2.21], "O99": [1.04, -1.05, -2.49], "O150": [-2.27, -1.93, -0.1], "O144": [2.02, 2.26, -0.1], "O129": [-2.9, 0.92, -0.26], "O121": [-0.77, 2.98, -0.23], "Al152": [-0.38, 0.41, 3.18]}, "PBEsol's initial-state changes of the near atoms' lines, with no hole, eV": {"Ga56 2p": 1.04, "Ga57 2p": 1.04, "Ga47 2p": 0.83, "O233 1s": 0.42, "O136 1s": 0.49, "O266 1s": 0.46, "O255 1s": 0.42, "O137 1s": 0.47, "O105 1s": 0.59, "O103 1s": 0.62, "O99 1s": 0.37, "O150 1s": 0.43, "O144 1s": 0.43, "O129 1s": 0.54, "O121 1s": 0.53, "Al152 2p": 0.24}}], "agreement_of_the_functionals_on_the_changes": {"margin": 0.1, "all methods": {"on_each_atom's_sign": {"agree": 6, "disagree": 0}, "on_each_pair's_order": {"agree": 13, "disagree": 0, "too_close_to_tell": 2}}, "r²SCAN against HSE06": {"on_each_atom's_sign": {"agree": 6, "disagree": 0}, "on_each_pair's_order": {"agree": 13, "disagree": 0, "too_close_to_tell": 2}, "mean_difference": -0.035, "mean_absolute_difference_as_percent_of_the_mean_size": 2.7, "mean_absolute_difference_in_changes_between_atoms_as_percent_of_their_mean_size": 1.7}, "PBEsol against HSE06": {"on_each_atom's_sign": {"agree": 6, "disagree": 0}, "on_each_pair's_order": {"agree": 13, "disagree": 0, "too_close_to_tell": 2}, "mean_difference": -0.125, "mean_absolute_difference_as_percent_of_the_mean_size": 9.8, "mean_absolute_difference_in_changes_between_atoms_as_percent_of_their_mean_size": 6.7}}, "median minutes for one hole on 32 CPUs, with each functional starting from the last one's orbitals": {"PBEsol": 4.8, "r²SCAN": 5.9, "HSE06": 34.5}, "run_times": ["single points of the ground state in VASP, in PBEsol, then r²SCAN, then HSE06, 3 runs (270 atoms): 3,352 to 5,700 s each on 32 vCPUs (AMD EPYC, Intel Xeon).", "single points with a core hole in VASP, in PBEsol, then r²SCAN, then HSE06, 16 runs (270 atoms): 2,154 to 4,370 s each on 32 vCPUs (AMD EPYC, Intel Xeon)."]}